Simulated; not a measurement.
{"formula": "Sr3Pt4Si2", "space_group": "C2/m", "property": "electric field gradients and quadrupole couplings", "method": {"name": "r²SCAN", "program": "dft", "known_error": "These runs use's own PAW data, which differ from the ground state's."}, "notes": ["The gradients are for atoms at rest. Vzz is the tensor's principal value of largest size. A coupling is the size of eQVzz/h, for the isotope's tabulated quadrupole moment Q (Stone, IAEA, INDC(NDS)-0833, 2021). A site's number counts its element's sites in the structure's order.", "Spin–orbit coupling is left out, which can move the gradients at and beside Pt. In our tests it moved some heavy elements' by next to nothing, and Bi's in Bi₂Se₃ by over half."], "caution": "Some of these results are doubtful; see the notes after them.", "structure": {"cell": {"a": 11.59, "b": 4.211, "c": 9.014, "beta": 112.09}, "sites": [["Sr", "2a", 0, 0, 0], ["Sr", "4i", 0.3911, 0, 0.3073], ["Pt", "4i", 0.1639, 0, 0.4233], ["Pt", "4i", 0.2782, 0, 0.924], ["Si", "4i", 0.3291, 0, 0.6949]], "relaxed_in": "r²SCAN", "starting_structure": "a calculated one from the Alexandria database"}, "values": {"sites": {"Sr1": {"Vzz_1e21_V_per_m2": -6.28, "asymmetry": 0.38, "isotope": "87Sr", "quadrupole_coupling_size_MHz": 46.3, "highest_NQR_line_MHz": 7.62}, "Sr2": {"Vzz_1e21_V_per_m2": -4.39, "asymmetry": 0.91, "isotope": "87Sr", "quadrupole_coupling_size_MHz": 32.4, "highest_NQR_line_MHz": 5.02}, "Pt1": {"Vzz_1e21_V_per_m2": 22.8, "asymmetry": 0.2, "Vzz_axis": "at 66° to its shortest bond (to Si)"}, "Pt2": {"Vzz_1e21_V_per_m2": 35.9, "asymmetry": 0.42, "Vzz_axis": "at 83° to its shortest bond (to Si)"}, "Si": {"Vzz_1e21_V_per_m2": 3.43, "asymmetry": 0.28}}}, "ground_state": {"method": "r²SCAN", "program": "dft", "energy_above_hull_meV_per_atom": 47, "magnetic_order": "none"}, "notes_on_the_results": {"notes": ["By Löwdin's projections in the DFT code, Pt1's d orbitals hold 9.02 electrons, and dxy + dx²−y² − (dxz + dyz)/2 − dz² is −0.19, with z along the axis of Vzz; Pt2's d orbitals hold 9.10 electrons, and dxy + dx²−y² − (dxz + dyz)/2 − dz² is −0.11, with z along the axis of Vzz. These counts move charge from anions to cations, so they compare only between sites with like neighbours, and to about 0.03 electron. A positive imbalance makes Vzz more positive, but uneven p orbitals, which aren't counted, often outweigh it.", "The gradient at Pt1 and Pt2 is what is left of large parts that cancel.", "At Sr1, Sr2 and Si, a coarser mesh of k-points may change the gradient by up to a quarter, or by 0.04 × 10²¹ V/m² where it is small.", "We haven't compared a gradient at Pt1 and Pt2 with measurement, so the known error doesn't cover it.", "Where the asymmetry is near 1, Vzz's sign and axis say little."]}, "run_times": {"this_property": ["r²SCAN single point with electric field gradients (9 atoms, 1,920 k-points): 44 s on 16 vCPUs (Intel Xeon).", "r²SCAN single point with electric field gradients on a coarser k-mesh as a check (9 atoms, 972 k-points): 1.7 min on 4 vCPUs (Intel Xeon).", "r²SCAN single point (9 atoms, 480 k-points): 13 s on 16 vCPUs (AMD EPYC).", "Together these used 22 vCPU-minutes."]}}